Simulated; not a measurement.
{"material": "amorphous Al₄₃Y₃₈Hf₁₉ oxide", "nominal_atomic_percent": {"Al": 16.57, "Hf": 7.32, "O": 61.46, "Y": 14.64}, "how_its_cells_were_made": "The learned potential PET-MAD-S 1.6 cooled 6 melts of about 100 atoms (starting temperature 3300 to 4300 K) at 73 to 96 K/ps, with its pressure corrected to DFT's, to 45% of their starting temperature, and then to 300 K in a few ps. VASP, in r²SCAN+rVV10 without spin, then relaxed each glass's atoms and volume at 0 K. Springs kept the hot anions from pairing. So fast a quench leaves more disorder than a real glass has, and the composition may really crystallise or unmix.", "cell": "Number 4 of 6. One cell's values scatter about the glass's.", "atoms_in_the_cell": {"Al": 17, "Hf": 7, "O": 62, "Y": 15}, "structure": {"method": "A learned potential's quench, last relaxed in r²SCAN+rVV10 by our DFT code.", "cubic_cell_side_angstrom": 10.77, "positions_angstrom": {"Al": [[8.36, 4.67, 6.77], [4.58, 1.9, 3.64], [2.96, 4.96, 10.73], [7.4, 0.02, 1.17], [9.68, 0.6, 7.47], [4.09, 8.62, 3.95], [6.64, 6.86, 8.28], [8.34, 2.97, 9.12], [5.0, 7.3, 10.18], [5.65, 4.13, 5.58], [4.25, 9.79, 0.82], [0.09, 10.21, 4.83], [4.51, 10.64, 6.19], [0.44, 4.74, 5.64], [9.85, 9.32, 2.48], [2.29, 9.29, 6.78], [6.78, 4.68, 0.07]], "Hf": [[9.99, 1.39, 0.59], [7.26, 2.84, 2.92], [6.81, 7.11, 5.31], [2.07, 7.73, 9.42], [2.58, 0.71, 9.25], [9.2, 5.75, 3.5], [7.61, 7.52, 1.38]], "O": [[8.1, 1.6, 1.59], [6.08, 5.76, 9.58], [5.5, 6.96, 6.95], [7.89, 9.43, 2.15], [1.58, 9.66, 9.02], [4.1, 3.92, 6.42], [4.19, 1.28, 5.19], [3.02, 5.34, 1.71], [8.4, 8.37, 5.29], [5.27, 5.71, 4.86], [7.24, 6.51, 3.14], [4.89, 1.17, 9.16], [3.53, 6.26, 9.71], [8.5, 10.76, 10.52], [9.49, 0.28, 5.79], [8.34, 1.48, 8.22], [9.11, 4.37, 8.38], [5.86, 10.45, 0.42], [0.29, 1.97, 2.18], [6.72, 3.88, 6.96], [8.83, 7.76, 10.61], [3.26, 7.05, 3.93], [3.63, 9.48, 2.46], [8.14, 5.51, 0.8], [1.28, 4.57, 10.46], [0.82, 1.35, 10.07], [7.94, 5.37, 5.14], [0.68, 9.2, 6.14], [0.14, 7.23, 8.83], [1.21, 0.82, 4.59], [5.6, 7.16, 1.09], [10.72, 10.2, 1.15], [9.59, 7.55, 2.43], [9.27, 9.71, 8.06], [4.0, 3.63, 10.42], [8.06, 6.54, 7.33], [3.79, 8.63, 10.39], [5.81, 1.18, 2.61], [1.25, 3.64, 4.5], [1.53, 4.78, 6.98], [9.77, 3.79, 5.97], [2.65, 7.72, 7.44], [3.11, 0.04, 7.31], [6.24, 8.29, 9.23], [6.16, 10.44, 6.65], [1.09, 7.53, 0.46], [3.21, 0.43, 0.45], [0.4, 1.57, 7.36], [0.13, 5.39, 2.22], [5.49, 3.4, 3.99], [3.52, 9.36, 5.42], [9.58, 10.66, 3.56], [2.68, 2.51, 8.32], [10.65, 6.26, 4.94], [6.78, 3.17, 9.9], [6.01, 4.01, 1.53], [9.6, 3.05, 10.37], [3.24, 2.17, 2.57], [7.73, 1.82, 4.5], [5.82, 8.6, 4.26], [8.99, 3.79, 3.13], [0.75, 9.14, 3.4]], "Y": [[7.57, 10.36, 4.7], [1.54, 3.72, 2.32], [2.28, 2.23, 6.11], [4.89, 3.27, 8.43], [0.57, 3.37, 8.69], [4.99, 5.66, 2.72], [10.2, 9.24, 9.97], [9.96, 2.13, 4.44], [10.19, 5.92, 10.74], [6.8, 10.5, 8.82], [3.46, 6.12, 6.21], [4.94, 1.97, 0.6], [1.79, 0.24, 2.44], [9.89, 7.82, 6.87], [1.39, 7.16, 2.61]]}}, "density": {"method": "The volume that VASP's r²SCAN+rVV10 gave after the learned potential's quench.", "known_error": "It was 4% from the measured density (root mean square) in 45 oxide glasses and dense films.", "g_per_cm3": 5.36}, "thermal_conductivity": {"method": "Calculated by the harmonic theory of Allen and Feldman, in r²SCAN+rVV10 without spin, by our plane-wave PAW DFT code. That relaxed the cell's atoms again at its volume, to 0.003 eV/Å, and found its force constants by perturbation theory, at 500 eV and Γ. They were interpolated to 4×4×4 wavevectors, with the long-ranged forces of the Born charges. A mode's diffusivity sums its couplings to the others by the heat flux, and we gave that sum's delta function a Gaussian's standard deviation of 1.2 meV, which is four spacings of the lower half of the modes. The modes have Bose–Einstein statistics, and the structure is frozen at every temperature. Anharmonicity, the long free paths of sound waves, any electrons' heat and a film's interfaces are left out.", "known_error": "It usually reads low, and it failed its check on films. For about 55 bulk oxide glasses at room temperature, it gave a median 0.8 of the measured value, and 0.65 to 1.1 for eight in ten. About a quarter of those were measured as diffusivities, which we multiplied by our own heat capacities. For 19 oxide and nitride films the median was 0.8 too, but that range was 0.5 to 1.6, and it predicted the changes between one laboratory's films no better than assuming none. In–Zn and In–Ga–Zn oxides read 0.45 to 0.75, and no oxide of Hf or Zr could be checked. Other temperatures are nearly unchecked, and the cold values can be much lower still, as Si₃N₄'s was at 100 K.", "at_300_k_w_per_m_k": 0.927, "along_x_y_and_z_at_300_k_w_per_m_k": [0.94, 0.871, 0.969], "by_temperature_w_per_m_k": {"100 K": 0.43, "150 K": 0.617, "200 K": 0.755, "250 K": 0.855, "300 K": 0.927, "400 K": 1.02, "500 K": 1.07, "600 K": 1.1}}, "dielectric_response": {"method": "Perturbation theory in r²SCAN+rVV10 by our DFT code, on a shifted 2×2×2 mesh, with the ions' part from the harmonic modes at Γ. One soft mode can dominate that part in a cell.", "known_error": "These weren't themselves checked against measurements. In 356 oxide cells both constants were a median 2% above those of a method in VASP, whose static constant erred by about 25% against measured oxides. That one was 1.6 to 1.8 times too high for five of nine films with much La or Zr, and only 0.4 to 0.6 of the four highest measured constants, those of Nb₂O₅, SrTa₂O₆, LaLuO₃ and a bismuth borate.", "electronic_dielectric_constant": 3.58, "static_dielectric_constant": 16.3, "mean_born_charges_e": {"Al": 2.74, "Hf": 4.67, "O": -2.18, "Y": 3.74}}, "run_times": ["r²SCAN+rVV10 relaxation, perturbation theory with a field and Allen–Feldman sums in our DFT code (101 atoms): 589 s on 16 vCPUs (AMD EPYC)."]}